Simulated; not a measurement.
{"formula": "MgSiAsP", "space_group": "Cc", "property": "point defect", "of": {"defect": "Nb on Si's site"}, "method": {"name": "r²SCAN supercell at one k-point, searched from several starting structures in PBEsol, corrected for its size, and set against HSE06's band edges", "program": "VASP 6.6.1, with our DFT code for the band edges and the permittivity, and pydefect 0.10.1 for the correction", "known_error": "Twenty donors' levels were 0.15 eV from measured ones on average, but the seven deeper than 0.1 eV were 0.4 off and the worst 1.4; formation energies were 0.5 eV off for Schottky and Frenkel pairs, nearly all in halides, and a like calculation of neutral oxygen vacancies was 0.8 eV off."}, "notes": ["Charges from +1 to −3 were calculated, in a supercell of 48 atoms whose images lie 10.5 Å apart. There, at one mean-value k-point, away from Γ, VASP relaxed 16 defect structures with PBEsol, and then, with r²SCAN, the best at each charge that the defect held. A relaxation stops, often at its first step in the second functional, once it is predicted to gain under 4 meV more in the first or 8 meV in the second, and that gain is counted. One that runs out of steps may have up to 50 meV left. The size correction (after Kumagai and Oba) uses a static permittivity of 10.4 to 10.7 by axis.", "Where Nb has a partly filled d or f shell, its levels are less sure, since r²SCAN misplaces such a shell.", "The remaining notes are on the crystal's structure and ground state.", "The gap in r²SCAN is typically 20 to 30% too narrow, by our tests."], "caution": "Some of these results are doubtful; see the notes after them.", "structure": {"cell": {"a": 8.232, "b": 8.232, "c": 6.594, "beta": 127.78}, "sites": [["Mg", "4a", 0, 0.1317, 0], ["Si", "4a", 0.0118, 0.3802, 0.4996], ["As", "4a", 0.1519, 0.1429, 0.7494], ["P", "4a", 0.1127, 0.3969, 0.2502]], "relaxed_in": "r²SCAN", "starting_structure": "a calculated one from the Open Quantum Materials Database"}, "values": {"host_band_gap_eV": 1.86, "stable_charges": [1, 0, -1], "transition_levels": [{"charges": "+1/0", "above_valence_band_eV": 0.86, "below_conduction_band_eV": 1.0}, {"charges": "0/-1", "above_valence_band_eV": 1.76, "below_conduction_band_eV": 0.11}], "formation_energy_with_fermi_level_at_valence_band_top_eV": {"+1": 1.58, "0": 2.45, "-1": 4.21, "-2": 6.98}, "formation_energy_with_fermi_level_in_mid_gap_eV": 2.45, "growth_for_these_energies": {"favours_the_defect": "most", "chemical_potentials_from_elements_at_0_K_eV": {"Nb": -1.94, "Si": -0.28}, "in_equilibrium_with": ["solid Mg₃As₂ from the Materials Project", "solid MgAs₄ from the Materials Project", "solid NbP from the Materials Project"]}, "unpaired_electrons": {"+1": 0, "0": 1, "-1": 2}, "capture_of_a_carrier": {"charge_before": 1, "captures": "electron", "zero_phonon_line_eV": 1.0, "relaxation_energy_eV": 0.13, "mean_phonon_energy_meV": 35, "huang_rhys_factor": 3.8, "classical_barrier_to_nonradiative_capture_eV": 1.39, "emission_peak_if_radiative_eV": 0.87, "emission_width_at_300_K_eV": 0.21}}, "ground_state": {"method": "r²SCAN", "program": "our DFT code", "energy_above_hull_meV_per_atom": 2, "magnetic_order": "none"}, "notes_on_the_results": {"notes": ["Aligned by the mean electrostatic potential, HSE06's valence-band top lies 0.26 eV below r²SCAN's, and its conduction-band bottom 0.07 eV above r²SCAN's, whose gap is 1.53 eV with the supercell's settings. Unless it is said below, a deep level stays put while those edges move, so its depth changes by that edge's shift.", "At a charge of +1, it has 2 P at 2.39 Å and 2 As at 2.47 Å, where Si had 2 P at 2.26 Å and 2 As at 2.35 Å. At a charge of 0, with one unpaired electron and 83% of the atoms' spin on one Nb, it has 2 P at 2.41 Å and 2 As at 2.49 Å, where Si had 2 P at 2.26 Å and 2 As at 2.35 Å. At a charge of −1, with two unpaired electrons and 86% of the atoms' spin on one Nb, it has 2 P at 2.45 Å and 2 As at 2.54 Å, where Si had 2 P at 2.26 Å and 2 As at 2.35 Å.", "These energies put the crystal 2 meV per atom above its competing phases of other formulas, which is within the functional's error, so it is taken as level with them, which narrows the chemical potentials' range or fixes them.", "At a charge of +1 the defect can capture an electron from the conduction-band bottom, which frees 1.00 eV. The atoms then move, by 1.5 amu^½ Å in mass-weighted distance, and give 0.13 eV to phonons, so the emission peaks at 0.87 eV. Of that relaxation, 0.05 eV is the correction for the cell's size, mostly for the ions' polarisation beyond it. The motion and its forces are only those within the cell. By the forces that set off that motion, the phonons' mean energy is 35 meV, and so the Huang–Rhys factor is 3.8. That makes the band 0.16 eV wide at half its height in the cold, and 0.21 eV at 300 K. The two states' parabolas cross 1.4 eV up, which is the classical barrier to capture without light. Any error in HSE06's gap passes into these energies. Stiff modes rule the phonons' mean energy, so the Huang–Rhys factor is a lower bound. In our tests in GaN, this method's emission peaks were 0.15 to 0.9 eV too low.", "With the Fermi level at the valence-band top, the formation energy is 10.06 eV at a charge of −3. By these runs that charge is never stable, and in a larger cell the defect may not keep it.", "The level (0/−1) lies so near the conduction-band bottom that the charge −1 may not be stable. Each charge's spin was chosen in PBEsol, at a k-point that splits degenerate levels, so a higher one may be the true one. Only the nearest neighbours are listed, so longer bonds may be left out."]}, "run_times": {"this_property": ["Our DFT code, r²SCAN single point (8 atoms, 60 k-points): 7 s on 4 vCPUs (AMD EPYC).", "Our DFT code, HSE06 single point with band energies (8 atoms, 60 k-points, bands at 4 k-points): 65 s on 16 vCPUs (AMD EPYC).", "Our DFT code, r²SCAN single point with band energies (8 atoms, 5×5×5 k-mesh, bands at 4 k-points): 13 s on 4 vCPUs (AMD EPYC).", "Our DFT code, r²SCAN DFPT Γ-point phonons, permittivity and Born charges with their ground state (8 atoms, 80 k-points, further k-points of its own for the field's response): 46 s on 16 vCPUs (AMD EPYC).", "pydefect, finite-size charge corrections, 19 runs: 1 to 3 s each on 4 vCPUs, summing to 41 s.", "Its runs, timed or not, include those on the perfect crystal, and any on an element, but not those behind its hull of competing phases."]}}